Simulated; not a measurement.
{"formula": "CrP4", "space_group": "C2/c", "property": "orbital make-up of the electronic states", "method": {"name": "r²SCAN, with Löwdin's projections of the states", "program": "our DFT code", "known_error": "In our tests on 61 crystals, our DFT code and VASP agreed within 0.05 eV on a centre and 1 point on a share nine times in ten, but another choice of orbitals often changes a share by 10 to 60% of itself, and typically moves a centre by 0.1 eV, or by 0.3 for an early metal's d and 0.7 for a metal's p."}, "notes": ["Our DFT code projects the states on free atoms' orbitals, made orthogonal by Löwdin's method, and our own script averages over energy, so counts and shares are approximate.", "A shell's centre is the mean energy of the middle 80% of its filled states, over all its element's atoms, and its marks are the means around their 10% and 90% points. Its count includes its share of the bonds, so a formally empty shell has one too.", "Energies are from the valence-band top, and states are counted down to −17 eV. A shell may have gaps between its marks, so its centre is a mean and needn't be a level. Weight in a distant band can pull a mark far out, and the centre too.", "The shares of the highest filled and the lowest empty state are means over any states that are degenerate with them. Those within 0.3 eV can differ, since a flatter band nearby can outweigh that state.", "The rest of the states lies in shells that aren't named, such as most elements' outer s, or in no orbital, as between the atoms. Most metals' empty p shells aren't projected on, so their neighbours' counts and shares take in part of that weight.", "The remaining notes are on the crystal's structure and ground state.", "r²SCAN can choose the wrong magnetic order, or give one to a crystal that really has none."], "caution": "The crystal's structure or ground state is in some doubt; see the notes after the results.", "values": {"filled_shells": {"Cr 3d": {"electrons_per_atom": 5.3, "centre_eV": -2.45, "lower_mark_eV": -5.8, "upper_mark_eV": -0.7}, "P 3p": {"electrons_per_atom": 3.4, "centre_eV": -5.18, "lower_mark_eV": -10.9, "upper_mark_eV": -2.2}}, "shares_within_0.3_eV_of_the_valence_band_top_percent": {"Cr 3d": 73, "P 3p": 20, "the rest": 6}, "shares_within_0.3_eV_of_the_conduction_band_bottom_percent": {"Cr 3d": 57, "P 3p": 32, "the rest": 12}, "shares_of_the_highest_filled_state_percent": {"Cr 3d": 79, "P 3p": 15, "the rest": 6}, "shares_of_the_lowest_empty_state_percent": {"Cr 3d": 59, "P 3p": 29, "the rest": 12}}, "structure": {"cell": {"a": 5.188, "b": 10.848, "c": 5.924, "beta": 111.2}, "sites": [["Cr", "4e", 0, 0.0699, 0.25], ["P", "8f", 0.2269, 0.2729, 0.8115], ["P", "8f", 0.2273, 0.4163, 0.319]], "relaxed_in": "r²SCAN", "starting_structure": "a calculated one from the Materials Project"}, "ground_state": {"method": "r²SCAN", "program": "our DFT code", "energy_above_hull_meV_per_atom": 0, "magnetic_order": "antiferromagnetic"}, "notes_on_the_results": {"notes": ["The remaining notes are on the crystal's structure and ground state.", "Calculated moments can open a gap as narrow as this crystal's in one that is really a metal, as r²SCAN's do in TaSe₂, though a real gap may also be wider."]}, "run_times": {"this_property": ["Our DFT code, r²SCAN single point with density of states (20 atoms, 108 k-points, 600-point k-mesh for the density of states, spin-polarised): 2.0 min on 16 vCPUs (AMD EPYC)."]}}